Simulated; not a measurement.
{"material": "amorphous Si₄₉Y₃₀B₂₁ oxide", "family": "silicate glasses and oxynitrides", "design": {"base": "Si", "second": "B", "second_percent": 21, "third": "Y", "third_percent": 30, "fourth": null, "fourth_percent": 0, "nitrogen": 0}, "nominal_atomic_percent": {"B": 7.65, "O": 63.57, "Si": 17.85, "Y": 10.93}, "method": "One cell of this glass, which learned potentials quenched from the melt and DFT then relaxed. One cell's values scatter about the glass's. Springs kept the hot anions from pairing. So fast a quench leaves more disorder than a real glass has, and the composition may really crystallise or unmix. VASP then calculated the cells in r²SCAN+rVV10 at one k-point, without spin. A learned potential proposes how the ions follow a strain or a field, and directions in which it slides are pinned. That can leave one cell's modulus a fifth too high. The moduli are Voigt's averages, an upper bound. Neighbours are counted within 1.32 times the cation's usual distance to its three nearest anions, and their means are over the cations. The mean bond length averages each kind of bond's median. The formation energy is from the elements' crystals and molecules, with no correction. The electrons' responses are plain r²SCAN's. The spectrum is of independent electrons on a finer mesh, with the empty bands raised by HSE06's shift. Tauc's line is fitted where α is 30,000 to 200,000 per cm, and no gap is given where it ends well below the cells' lowest transitions. The index is at 633 nm, from ε∞ in a finite field, with that spectrum's dispersion.", "check_against_measurements": {"summary": "Against measurements on dense films and bulk glasses of oxides and oxynitrides, this method's mean error, and its root-mean-square error in a change, were: density 1% low and 5% (45 cases); Young's modulus 18% low and 21% (29 cases); index 1% high and 3% (34 cases); dielectric constant κ 3% low and 37% (76 cases); Tauc gap 13% low and 23% (31 cases, and 1 with no value). Over amorphous materials of all sorts, they were 1% high and 2% for 50 bond lengths, and 1% high and 13% for 53 coordination numbers. No formation energy or thermal conductivity was compared.", "properties": {"density": {"bar": "met", "least_change_taken_as_resolved": "12%"}, "Young's modulus": {"bar": "missed, with an error in a change of 21% (23% among films), against a bar of 11% and 64% for predicting no change", "least_change_taken_as_resolved": "26%"}, "refractive index": {"bar": "missed, with an error in a change of 4.1% among films, against a bar of 3.5% and 19% for predicting no change", "least_change_taken_as_resolved": "7%"}, "dielectric constant κ": {"bar": "missed, with an error in a change of 37% (45% among films), against a bar of 15% and 90% for predicting no change", "least_change_taken_as_resolved": "57%"}, "Tauc gap": {"bar": "missed, with an error in a change of 23%, against a bar of 9% and 39% for predicting no change", "least_change_taken_as_resolved": "26%"}, "mean bond length": {"bar": "missed, with an error in a change of 2.7% among films, against a bar of 2% and 22% for predicting no change", "least_change_taken_as_resolved": "4%"}, "mean coordination number": {"bar": "missed, with an error in a change of 13% (15% among films), against a bar of 10% and 69% for predicting no change", "least_change_taken_as_resolved": "17%"}}}, "atoms_in_the_cell": {"B": 8, "O": 61, "Si": 17, "Y": 10}, "density_g_per_cm3": 3.219, "youngs_modulus_gpa": 74.588, "mean_coordination": 4.486, "mean_bond_length_angstrom": 1.879, "formation_energy_ev_per_atom": -3.135, "static_dielectric_constant": 7.668, "refractive_index": 1.647, "tauc_gap_ev": 6.467, "bulk_modulus_gpa": 47.83, "shear_modulus_gpa": 30.073, "electronic_dielectric_constant": 2.669, "hse06_gap_between_levels_at_gamma_ev": 6.008, "failures": [], "structure_from_the_learned_potential": {"cubic_cell_side_angstrom": 10.826, "positions_angstrom": {"B": [[7.532, 4.833, 5.873], [3.779, 9.772, 5.721], [4.739, 1.689, 1.655], [6.265, 10.335, 10.064], [8.416, 9.408, 3.996], [0.954, 7.626, 2.627], [1.196, 6.447, 6.466], [2.324, 10.78, 10.557]], "O": [[9.747, 6.39, 3.04], [1.34, 5.048, 10.446], [1.08, 8.142, 3.918], [8.192, 2.726, 0.359], [6.229, 6.658, 0.942], [5.567, 10.492, 8.889], [5.829, 3.004, 8.037], [7.452, 3.488, 5.789], [10.718, 2.684, 6.65], [10.379, 6.644, 9.258], [6.69, 1.223, 6.298], [0.011, 8.108, 1.767], [6.613, 0.632, 10.774], [10.379, 3.865, 8.968], [10.562, 1.094, 8.608], [1.831, 6.68, 2.195], [3.932, 1.978, 0.618], [9.593, 4.977, 0.332], [0.354, 7.415, 6.902], [10.634, 2.724, 1.374], [4.868, 6.822, 8.13], [7.031, 5.446, 6.994], [5.087, 9.903, 5.295], [5.984, 2.329, 1.819], [5.053, 6.321, 5.554], [4.02, 7.607, 3.285], [7.607, 10.168, 4.728], [2.892, 9.832, 4.654], [8.309, 8.099, 1.26], [0.514, 10.34, 5.589], [0.802, 5.135, 6.417], [8.605, 4.073, 2.583], [1.912, 2.992, 5.128], [9.601, 10.562, 10.734], [8.522, 10.185, 8.319], [8.396, 2.428, 7.971], [4.094, 5.338, 1.829], [8.102, 5.509, 4.836], [2.722, 0.116, 9.235], [8.077, 0.95, 2.321], [6.351, 9.026, 10.496], [9.521, 9.61, 3.204], [8.123, 8.048, 3.813], [6.679, 7.973, 6.499], [3.269, 1.683, 6.956], [0.154, 9.355, 8.715], [2.029, 7.505, 8.88], [4.604, 2.528, 4.779], [3.042, 5.308, 4.141], [1.413, 0.769, 0.315], [3.909, 7.052, 10.64], [3.352, 9.612, 6.986], [2.983, 9.726, 0.332], [1.337, 10.515, 2.901], [2.69, 3.174, 9.24], [2.533, 6.721, 6.274], [4.829, 4.689, 10.275], [3.617, 4.33, 6.544], [5.925, 9.016, 2.237], [10.398, 4.156, 4.414], [4.526, 0.728, 2.603]], "Si": [[9.293, 3.622, 1.167], [6.711, 8.212, 1.066], [3.256, 6.261, 2.842], [9.218, 5.043, 3.725], [3.561, 5.655, 5.608], [1.247, 9.745, 4.324], [7.289, 1.605, 1.095], [9.34, 7.935, 2.507], [0.495, 7.754, 8.508], [0.566, 3.743, 5.608], [7.021, 2.574, 7.108], [3.43, 2.802, 5.803], [5.939, 6.643, 6.98], [9.974, 2.572, 8.102], [10.647, 5.189, 9.948], [9.814, 10.472, 9.18], [4.85, 5.916, 0.47]], "Y": [[10.387, 0.41, 1.729], [6.221, 1.218, 4.102], [1.915, 2.957, 0.356], [3.837, 8.724, 9.199], [4.374, 1.904, 9.09], [6.914, 10.06, 7.02], [1.601, 0.299, 7.295], [3.187, 5.359, 9.033], [5.978, 8.095, 4.304], [3.556, 9.648, 2.393]]}}, "structure_relaxed_by_dft": {"cubic_cell_side_angstrom": 10.781, "positions_angstrom": {"B": [[7.548, 4.839, 5.884], [3.758, 9.713, 5.724], [4.696, 1.681, 1.661], [6.233, 10.301, 10.005], [8.388, 9.329, 3.938], [0.968, 7.556, 2.578], [1.193, 6.446, 6.399], [2.289, 10.764, 10.545]], "O": [[9.763, 6.356, 3.01], [1.308, 5.082, 10.433], [1.091, 8.091, 3.868], [8.133, 2.731, 0.354], [6.237, 6.603, 0.902], [5.515, 10.486, 8.843], [5.77, 2.958, 7.937], [7.456, 3.495, 5.763], [10.696, 2.673, 6.651], [10.293, 6.634, 9.182], [6.756, 1.202, 6.234], [0.05, 8.048, 1.692], [6.581, 0.619, 10.748], [10.343, 3.857, 8.97], [10.494, 1.087, 8.601], [1.85, 6.596, 2.177], [3.895, 1.99, 0.626], [9.491, 5.013, 0.33], [0.348, 7.419, 6.836], [10.564, 2.78, 1.387], [4.842, 6.82, 8.101], [7.041, 5.425, 7.022], [5.067, 9.849, 5.292], [5.951, 2.31, 1.833], [5.07, 6.264, 5.542], [4.038, 7.531, 3.277], [7.561, 10.068, 4.676], [2.868, 9.764, 4.659], [8.303, 8.067, 1.178], [0.481, 10.273, 5.584], [0.795, 5.129, 6.37], [8.511, 4.095, 2.586], [1.915, 2.963, 5.09], [9.544, 10.54, 10.742], [8.429, 10.149, 8.35], [8.353, 2.452, 7.971], [4.118, 5.265, 1.796], [8.132, 5.532, 4.864], [2.691, 0.138, 9.222], [8.05, 0.957, 2.336], [6.308, 8.977, 10.405], [9.511, 9.544, 3.168], [8.087, 7.975, 3.708], [6.696, 7.926, 6.467], [3.24, 1.665, 6.945], [0.132, 9.333, 8.69], [2.005, 7.467, 8.821], [4.612, 2.504, 4.778], [3.068, 5.227, 4.108], [1.39, 0.812, 0.351], [3.891, 7.009, 10.613], [3.333, 9.564, 6.994], [2.938, 9.694, 0.358], [1.336, 10.489, 2.909], [2.62, 3.189, 9.218], [2.533, 6.71, 6.195], [4.821, 4.648, 10.17], [3.587, 4.308, 6.535], [5.914, 8.967, 2.194], [10.364, 4.093, 4.369], [4.485, 0.706, 2.599]], "Si": [[9.207, 3.656, 1.169], [6.698, 8.166, 1.017], [3.281, 6.186, 2.813], [9.195, 5.032, 3.72], [3.568, 5.62, 5.576], [1.226, 9.687, 4.316], [7.254, 1.596, 1.1], [9.333, 7.885, 2.43], [0.471, 7.738, 8.449], [0.573, 3.721, 5.585], [7.01, 2.561, 7.058], [3.427, 2.778, 5.791], [5.938, 6.612, 6.975], [9.934, 2.571, 8.097], [10.571, 5.205, 9.921], [9.742, 10.437, 9.184], [4.856, 5.859, 0.434]], "Y": [[10.356, 0.463, 1.765], [6.215, 1.184, 4.075], [1.883, 3.005, 0.406], [3.809, 8.703, 9.177], [4.327, 1.932, 9.074], [6.858, 10.008, 6.994], [1.566, 0.295, 7.288], [3.13, 5.356, 8.987], [5.982, 8.055, 4.282], [3.537, 9.58, 2.399]]}}, "run_times": ["melt and quench on the learned potential PET-MAD-S 1.6 (with VASP's single points, to correct its pressure), 6 runs (96 to 104 atoms): 2,963 to 4,777 s each on 4 vCPUs (AMD EPYC, Intel Xeon).", "r²SCAN+rVV10 relaxation in VASP, 6 runs (96 to 104 atoms): 396 to 766 s each on 16 vCPUs (AMD EPYC).", "r²SCAN response to a field in VASP, 4 runs (96 to 104 atoms): 1,281 to 2,019 s each on 16 vCPUs (AMD EPYC).", "r²SCAN+rVV10 force constants in VASP, 4 runs (96 to 104 atoms): 467 to 802 s each on 16 vCPUs (AMD EPYC).", "r²SCAN+rVV10 elastic constants in VASP, 6 runs (96 to 104 atoms): 717 to 1,275 s each on 16 vCPUs (AMD EPYC).", "HSE06 levels in VASP, 4 runs (96 to 104 atoms): 206 to 394 s each on 16 vCPUs (AMD EPYC, Intel Xeon).", "r²SCAN optical spectrum in VASP, 4 runs (96 to 104 atoms): 670 to 805 s each on 16 vCPUs (AMD EPYC, Intel Xeon).", "r²SCAN response to a field in VASP (again, by damped steps, as the Born charges had missed their sum rule) (99 atoms): 2,436 s on 16 vCPUs (AMD EPYC)."]}